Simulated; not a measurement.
{"formula": "Ge", "space_group": "Fd-3m", "property": "Seebeck coefficient against doping and temperature", "of": {"carriers": "electrons"}, "method": {"name": "Boltzmann equation at a constant relaxation time, on HSE06's bands without spin–orbit coupling, as our own script fitted them to its levels and r²SCAN's", "program": "The DFT code and BoltzTraP2 26.3.1", "known_error": "In our only tests with gaps over 1 eV in r²SCAN, on three oxides and TiCoSb, whose gaps reach 2.2 eV, it fell short of all 14 measured coefficients, typically by a third. Those tests were with spin–orbit coupling. Our checks add no k-points between the lines that a note describes, so a value can occasionally be off by several times what they show, above all where many bands cross near an edge, as in a supercell."}, "notes": ["Each mass is that of one parabolic band with as many electrons and the same conductivity or Seebeck coefficient.", "While one sign of carrier conducts, the coefficient depends on how the relaxation time changes with energy, and not on its length. The second set of values has scattering in proportion to the density of states, which in doped crystals missed measurements by more, nearly always falling short, and sometimes had the wrong sign.", "The highest power factor is sought among the dopings of 10¹⁷ to 10²¹ per cm³ that give the coefficient the carriers' own sign, and leave the Fermi level within 0.5 eV of the gap.", "Doping only moves the Fermi level in the static crystal's bands, which is crude at 10²¹ per cm³. Phonon drag and polarons are left out, and whether the crystal can be so doped or so heated isn't calculated."], "caution": "Some of these results are doubtful; see the notes after them.", "values": {"net_doping_per_cm3": [1e+18, 1e+19, 1e+20, 1e+21], "seebeck_coefficient_microvolt_per_K": {"300 K": [-403, -212, -68, null], "600 K": [-493, -298, -124, null], "900 K": [-546, -349, -165, null]}, "seebeck_coefficient_with_scattering_by_density_of_states_microvolt_per_K": {"300 K": [-357, -170, -41, null], "600 K": [-443, -249, -83, null], "900 K": [-493, -296, -116, null]}, "conductivity_over_relaxation_time_1e18_per_ohm_m_s": {"300 K": [0.14, 1.4, 13, null], "600 K": [0.13, 1.3, 13, null], "900 K": [0.13, 1.3, 12, null]}, "undoped_seebeck_coefficient_microvolt_per_K": {"900 K": -580}, "undoped_seebeck_coefficient_with_scattering_by_density_of_states_microvolt_per_K": {"900 K": -805}, "undoped_conductivity_over_relaxation_time_1e18_per_ohm_m_s": {"900 K": 0.0026}, "undoped_carriers_of_each_sign_per_cm3": {"900 K": 1.7e+16}, "fermi_level_above_the_conduction_band_bottom_eV": {"300 K": [-0.05, 0.01, 0.15, null], "600 K": [-0.17, -0.04, 0.13, null], "900 K": [-0.3, -0.12, 0.1, null]}, "conductivity_mass_in_electron_masses": {"300 K": [0.2, 0.2, 0.22, null], "600 K": [0.21, 0.21, 0.22, null], "900 K": [0.22, 0.22, 0.23, null]}, "seebeck_mass_in_electron_masses": {"300 K": [0.49, 0.49, 0.5, null], "600 K": [0.5, 0.5, 0.51, null], "900 K": [0.5, 0.5, 0.51, null]}, "highest_power_factor_over_relaxation_time_1e10_W_per_m_K2_s": {"300 K": 7.2, "600 K": 20, "900 K": 33}, "doping_at_that_power_factor_per_cm3": {"300 K": 3e+19, "600 K": 8e+19, "900 K": 1e+20}, "seebeck_coefficient_at_that_power_factor_microvolt_per_K": {"300 K": -136, "600 K": -136, "900 K": -149}, "gap_of_these_bands_eV": 1.43}, "structure": {"origin_choice": 2, "cell": {"a": 15.249}, "sites": [["Ge", "8a", 0.125, 0.125, 0.125], ["Ge", "32e", 0.2169, 0.2169, 0.2169], ["Ge", "96g", 0.0674, 0.0674, 0.3704]], "relaxed_in": "r²SCAN", "starting_structure": "a calculated one from the Materials Project"}, "ground_state": {"method": "r²SCAN", "program": "dft", "energy_above_hull_meV_per_atom": 45, "magnetic_order": "none"}, "notes_on_the_results": {"notes": ["The bands are r²SCAN's, corrected by a fit to HSE06's own levels at 33 k-points. Near the edges the fit misses a point that is left out of it by about 2 meV, on average.", "The bands have a gap of 1.43 eV, against a gap of 1.06 eV in r²SCAN.", "Within 0.3 eV of their bottom, the conduction bands have minima at L (4 valleys). Valleys with a barrier of under 15 meV between them count as one. Where two bands cross, the interpolation can make the crossing look like a valley.", "These bands leave out spin–orbit coupling, which in so large a cell could need more than the 108 GiB of memory that we gave a run. It would change the coefficient wherever it splits or moves a band's edge. In the DFT code's r²SCAN, the bands have a gap of 1.06 eV with it, and a gap of 1.06 eV without.", "The sums count the calculated bands' states within 1.2 eV of the band edges, with BoltzTraP2's limit on the Fermi function's argument (fd._FD_XMAX) set to 60. For the second set, our script finds the mean squared velocity at each energy in bins of 0.005 meV, on up to eight randomly shifted k-meshes.", "BoltzTraP2 interpolated the bands from 144 k-points that symmetry leaves distinct, and misses further points near the edges by about 3 meV. The crystal's lattice planes lie up to 8.8 Å apart, so each k-point near a band edge was put on a line of 16 across the zone, at right angles to those planes. As a check, the sums were repeated with lines of half as many, with other random shifts. That changes the given tables of Seebeck coefficients and conductivities by 1% or less, with a coefficient's size taken as at least 86 μV/K and at most 500.", "The undoped values hang on the gap, and the coefficient above all on the assumption that electrons and holes have the same relaxation time. At 900 K they hold only for a perfect crystal, since a real one's defects can outnumber so few carriers. At 300 and 600 K so few carriers cross the gap that they aren't given.", "A null Seebeck coefficient at one doping is where the Fermi level would lie over 0.5 eV beyond the gap, which wasn't calculated.", "The remaining notes are on the crystal's structure and ground state.", "Another structure of this formula, a measured one (COD 9011999) in space group Fd-3m too but with its atoms arranged differently, lies 44 meV per atom below the crystal.", "At its size, the gap in r²SCAN is typically 20 to 40% too narrow, by our tests, and can be under half the real one."]}, "run_times": {"this_property": ["r²SCAN single point with band energies, 5 runs (34 atoms, 16 k-points): from 12 s (bands at 8 k-points) to 45 s (bands at 41 k-points) on 16 vCPUs, summing to 2.7 min.", "r²SCAN single point with band energies (34 atoms, 16 k-points, bands at 3 k-points): 24 s on 4 vCPUs (AMD EPYC).", "Gaussian-process model of a hybrid's correction to the bands, 3 runs: 1 to 2 s each on 4 vCPUs (Intel Xeon), summing to 5 s.", "HSE06 single point with band energies, 5 runs (34 atoms, 2×2×2 k-mesh, bands at 6 k-points, light settings): 36 to 63 s each on 32 vCPUs, summing to 4.0 min.", "BoltzTraP2, band interpolation and Boltzmann transport, 2 runs (34 atoms, 22 bands): 9 s (144 irreducible k-points) and 10 s (139 irreducible k-points) on 4 vCPUs (AMD EPYC).", "BoltzTraP2, band interpolation and search for valleys (34 atoms, 22 bands, 69 irreducible k-points): 2 s on 4 vCPUs (AMD EPYC).", "Together these used 2.9 vCPU-hours."]}}